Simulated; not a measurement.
{"formula": "Y2TiNbSi2", "space_group": "P-4m2", "property": "a calculation that gave no result", "of": {"calculation": "magnetocrystalline anisotropy", "settings": {"functional": "r2SCAN", "self-consistent": false}}, "method": {"name": "magnetocrystalline anisotropy, for the crystal as relaxed in r²SCAN", "program": "dft"}, "notes": ["The remaining notes are on the crystal's structure and ground state.", "r²SCAN can give a metal moments that are too large, or that the real one lacks, and can choose the wrong order."], "structure": {"cell": {"a": 4.004, "c": 7.738}, "sites": [["Y", "2g", 0, 0.5, 0.3481], ["Ti", "1a", 0, 0, 0], ["Nb", "1b", 0.5, 0.5, 0], ["Si", "2g", 0, 0.5, 0.764]], "relaxed_in": "r²SCAN", "starting_structure": "a calculated one from the Open Quantum Materials Database"}, "ground_state": {"method": "r²SCAN", "program": "dft", "energy_above_hull_meV_per_atom": 8, "magnetic_order": "antiferromagnetic"}, "notes_on_the_results": {"notes": ["The anisotropy is not settled, since the spins' response to spin–orbit coupling could not be solved."]}, "run_times": {"this_calculation": ["r²SCAN single point with force-theorem magnetic anisotropy, stopped by an error (12 atoms, 243 k-points, spin-polarised): 52 s on 16 vCPUs (AMD EPYC)."]}}